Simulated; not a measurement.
{"formula": "Fe3Ni4Rh", "space_group": "Pmma", "property": "orbital make-up of the electronic states", "method": {"name": "r²SCAN, with Löwdin's projections of the states", "program": "our DFT code", "known_error": "In our tests on 61 crystals, our DFT code and VASP agreed within 0.05 eV on a centre and 1 point on a share nine times in ten, but another choice of orbitals often changes a share by 10 to 60% of itself, and typically moves a centre by 0.1 eV, or by 0.3 for an early metal's d and 0.7 for a metal's p."}, "notes": ["Our DFT code projects the states on free atoms' orbitals, made orthogonal by Löwdin's method, and our own script averages over energy, so counts and shares are approximate.", "A shell's centre is the mean energy of the middle 80% of its filled states, over all its element's atoms, and its marks are the means around their 10% and 90% points. Its count includes its share of the bonds, so a formally empty shell has one too.", "Energies are from the Fermi level, and states are counted down to −12 eV. A shell may have gaps between its marks, so its centre is a mean and needn't be a level. Weight in a distant band can pull a mark far out, and the centre too.", "Densities of states are of both spins, and are converged to about 5%, except beside narrow peaks and in dips. Those at the Fermi level are averaged over about 0.1 eV, so beside a steep edge they take in its tail.", "The rest of the states lies in shells that aren't named, such as most elements' outer s, or in no orbital, as between the atoms. Most metals' empty p shells aren't projected on, so their neighbours' counts and shares take in part of that weight.", "The remaining notes are on the crystal's structure and ground state.", "r²SCAN puts the magnetic metals Cr, Fe and Co too low in energy beside many of their compounds, so one that has been made can seem unstable, most of all where that element is among its competing phases.", "r²SCAN can give a metal moments that are too large, or that the real one lacks, and can choose the wrong order."], "caution": "The crystal's structure or ground state is in some doubt; see the notes after the results.", "structure": {"cell": {"a": 8.304, "b": 5.057, "c": 4.396}, "sites": [["Fe", "2a", 0, 0, 0], ["Fe", "2e", 0.25, 0, 0.3405], ["Fe", "2f", 0.25, 0.5, 0.335], ["Ni", "4h", 0, 0.2473, 0.5], ["Ni", "4k", 0.25, 0.249, 0.8285], ["Rh", "2b", 0, 0.5, 0]], "relaxed_in": "r²SCAN", "starting_structure": "a calculated one from the Alexandria database"}, "values": {"filled_shells": {"Fe 3d": {"electrons_per_atom": 6.6, "centre_eV": -3.15, "lower_mark_eV": -5.1, "upper_mark_eV": -0.9}, "Ni 3d": {"electrons_per_atom": 8.8, "centre_eV": -2.27, "lower_mark_eV": -4.3, "upper_mark_eV": -0.9}, "Rh 4d": {"electrons_per_atom": 8.4, "centre_eV": -3.21, "lower_mark_eV": -5.4, "upper_mark_eV": -0.8}}, "states_at_the_fermi_level_per_eV_per_atom": 0.66, "mean_states_per_eV_per_atom_in_ranges_from_the_fermi_level": {"−1.5 to 0 eV": 1.42, "−0.3 to 0 eV": 0.7, "0 to 0.3 eV": 0.53, "0 to 1.5 eV": 0.78}, "shares_at_the_fermi_level_percent": {"Ni 3d": 38, "Fe 3d": 36, "Rh 4d": 11, "the rest": 15}, "states_at_the_fermi_level_per_eV_per_atom_of_its_element": {"Fe 3d": 0.65, "Ni 3d": 0.5, "Rh 4d": 0.57}}, "ground_state": {"method": "r²SCAN", "program": "our DFT code", "energy_above_hull_meV_per_atom": 62, "magnetic_order": "ferromagnetic"}, "notes_on_the_results": {"notes": ["Within 1.5 eV of the Fermi level the density of states, per eV and atom and averaged over about 0.1 eV, is highest (2.51) at −1.40 eV. Within 1.5 eV of the Fermi level it is lowest (0.45) at +0.40 eV.", "The remaining notes are on the crystal's structure and ground state.", "The ground state leaves out spin–orbit coupling, which is strong on Rh, and can change or remove the moments, and with them the order and any gap."]}, "run_times": {"this_property": ["Our DFT code, r²SCAN single point with density of states (16 atoms, 280 k-points, 1,560-point k-mesh for the density of states, spin-polarised): 2.5 min on 16 vCPUs (Intel Xeon)."]}}